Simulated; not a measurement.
{"formula": "W2C", "space_group": "P-31m", "property": "surface energy and work function", "of": {"face": "(1 1 -2 1)", "termination": "half a plane of C, with 3 W at 0.96 Å beneath it as cut"}, "method": {"name": "r²SCAN on a slab", "program": "dft", "known_error": "In our r²SCAN tests, work functions were 0.2 eV too low on average and up to 0.7 (37 faces of 16 crystals), and five elements' mean surface energies within 21% of measurement; compounds' are untested."}, "notes": ["The surface stress is rough: in our test on one face of a metal, it went from 0.8 to 1.9 N/m with the mesh and the thickness.", "The cut leaves half of one plane on each side, and a face that ends in a whole plane can have very different values.", "The cut breaks 42.8 W–W (2.92 to 3.02 Å) and 14.3 W–C (2.10 to 2.12 Å) bonds per nm², for the two new faces together.", "The slab is bare and stoichiometric. A learned potential (PET-OMat) chose its cut and starting positions, from which r²SCAN relaxed it. A reconstruction may have been missed, and no other thickness was tried.", "The values leave out spin–orbit coupling."], "caution": "The crystal's structure or ground state is in some doubt; see the notes after the results.", "values": {"surface_energy_J_per_m2": 2.49, "work_function_eV": 4.72, "tensile_surface_stress_averaged_over_directions_N_per_m": 2.5, "outer_atoms_move_out_from_slab_middle_A": {"C": -0.22}}, "measured": ["Measured on W2C (phase not stated): work function 3.85 eV (polycrystal, carburised W wire, phase presumed W2C, Richardson constant A = 0.35 A/cm2/K2, thermionic emission).", "Measured on W2C (phase not stated): work function 3.8 eV."], "structure": {"cell": {"a": 5.226, "c": 4.744}, "sites": [["W", "6k", 0.3321, 0, 0.2476], ["C", "1a", 0, 0, 0], ["C", "2d", "1/3", "2/3", 0.5]], "relaxed_in": "r²SCAN", "starting_structure": "a calculated one from the Open Quantum Materials Database", "slab": {"atoms": 90, "thickness_A": 11.4, "surface_cell": {"a": 7.06, "b": 14.12, "gamma": 100.2}}}, "ground_state": {"method": "r²SCAN", "program": "dft", "energy_above_hull_meV_per_atom": 127, "magnetic_order": "none"}, "notes_on_the_results": {"notes": ["Another cut of this face gives 2.52 J/m², as the mean of its two sides.", "The remaining notes are on the crystal's structure and ground state.", "Another structure of this formula, one from the Materials Project in space group Pbcn, lies 16 meV per atom below the crystal."]}, "run_times": {"this_property": ["The learned potential PET-OMat, first guess at the structure, which DFT may not use (9 atoms): 7 s on 4 vCPUs (Intel Xeon).", "The learned potential PET-OMat, screening and relaxations of candidate slabs, 3 runs (at most 112 atoms): from 59 s (1 face) to 4.2 min (12 faces) on 16 vCPUs (AMD EPYC), summing to 6.5 min.", "r²SCAN relaxation in a fixed cell, 6 runs (cell with vacuum): from 18 s (27 atoms, 49 k-points, 6 steps) to 2.1 min (90 atoms, 18 k-points, 7 steps) on 16 vCPUs (AMD EPYC), summing to 5.6 min.", "r²SCAN single point, 12 runs: from 9 s (9 atoms, 1,694 k-points) to 3.3 min (18 atoms, 928 k-points) on 16 vCPUs, summing to 12 min.", "Together these used 6.3 vCPU-hours.", "These runs were for 6 cuts of its faces together."]}}